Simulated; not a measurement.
{"formula": "Ca5(BO3)3F", "space_group": "Cm", "property": "relaxed structure and ground state", "method": {"name": "revPBE+D3", "program": "dft", "in_general": "The crystal is relaxed with density functional theory in a plane-wave PAW code, using revPBE+D3, with spin. That is revPBE, a GGA functional, with the D3(BJ) correction for dispersion forces. DFT starts from a learned potential's guess (PET-MAD or PET-OMat) where that lies near the starting structure, and from the starting structure too where the guess goes far. A few collinear magnetic orders are tried wherever a moment survives, and the relaxation keeps the starting symmetry unless such an order lowers it. All this is at 0 K, for perfectly ordered crystals, without zero-point energy, spin–orbit coupling or a Hubbard U."}, "values": {"volume_Å3_per_atom": 12.67, "density_g_per_cm3": 2.88, "formation_energy_eV_per_atom": -3.006, "band_gap_eV": 4.59, "least_direct_gap_eV": 4.59, "magnetic_order": "none"}, "structure": {"cell": {"a": 8.147, "b": 16.115, "c": 3.536, "beta": 100.67}, "sites": [["Ca", "2a", 0, 0, 0], ["Ca", "4b", 0.1107, 0.3823, 0.294], ["Ca", "4b", 0.2336, 0.1787, 0.6351], ["B", "2a", 0.3528, 0, 0.6765], ["B", "4b", 0.4185, 0.304, 0.0501], ["O", "2a", 0.1805, 0, 0.5852], ["O", "4b", 0.0562, 0.1449, 0.0596], ["O", "4b", 0.2623, 0.3269, 0.848], ["O", "4b", 0.432, 0.2283, 0.2402], ["O", "4b", 0.4399, 0.0744, 0.7229], ["F", "2a", 0.7934, 0, 0.3936]], "relaxed_in": "revPBE+D3", "starting_structure": "a measured one from the Crystallography Open Database", "before_relaxation": {"space_group": "Cm", "cell": {"a": 8.129, "b": 16.051, "c": 3.539, "beta": 100.94}, "sites": [["Ca", "2a", 0, 0, 0], ["Ca", "4b", 0.1125, 0.3825, 0.2958], ["Ca", "4b", 0.2343, 0.1782, 0.6337], ["B", "2a", 0.3556, 0, 0.674], ["B", "4b", 0.42, 0.3043, 0.047], ["O", "2a", 0.1826, 0, 0.581], ["O", "4b", 0.0566, 0.1439, 0.055], ["O", "4b", 0.263, 0.3278, 0.843], ["O", "4b", 0.4359, 0.2293, 0.235], ["O", "4b", 0.444, 0.0737, 0.722], ["F", "2a", 0.7952, 0, 0.388]]}}, "measured": ["Measured at an unlisted temperature: a = 8.129 Å, b = 16.051 Å, c = 3.539 Å and β = 100.94° (Acta Crystallographica C 45, 1861, 1989; COD 2018872). The relaxed volume is 0.6% larger. In the measured cell, the relaxed fractional coordinates put every atom within 0.03 Å of its measured place."], "notes_on_the_results": {"notes": ["Relaxed Ca₅(BO₃)₃F: space group Cm, 18 atoms in the primitive cell, 12.67 Å³ per atom, 2.88 g/cm³", "Neighbours: Ca1 has 4 O (1 at 2.26, 1 at 2.31 and 2 at 2.38 Å) and 2 F at 2.37 and 2.47 Å [CaO₄F₂ octahedron, angles 81 to 101°]. Ca2 has 5 O (2 at 2.29, 1 at 2.34 and 2 at 2.35 Å) and 1 F at 2.40 Å [CaO₅F octahedron, angles 81 to 99°]. Ca3 has 8 O (6 at 2.33 to 2.56 and 2 at 2.91 to 2.99 Å). B1 and B2 have 3 O at 1.38 to 1.39 Å. O1 has 1 B at 1.38 Å and 4 Ca (1 at 2.26, 1 at 2.31 and 2 at 2.91 Å). O2, O3 and O5 have 1 B at 1.39 Å and 3 Ca at 2.29 to 2.50 Å. O4 has 1 B at 1.39 Å and 4 Ca (3 at 2.29 to 2.56 and 1 at 2.99 Å). F has 4 Ca (1 at 2.37, 2 at 2.40 and 1 at 2.47 Å). The shortest Ca–B distance is 2.77 Å and Ca–Ca 3.54 Å.", "Formation energy: −3.006 eV per atom, from fcc Ca (space group Fm-3m), α-rhombohedral B (space group R-3m), O₂ molecules and F₂ molecules.", "Magnetism: no moments survive from a start with parallel spins.", "Band gap (revPBE+D3): 4.59 eV, direct, at Γ."]}, "run_times": {"this_calculation": ["revPBE+D3 single point, 2 runs (18 atoms): 16 s (48 k-points, spin-polarised) and 20 s (192 k-points) on 4 vCPUs (AMD EPYC).", "revPBE+D3 relaxation (18 atoms, 48 k-points, 5 steps): 13 s on 4 vCPUs (AMD EPYC).", "revPBE+D3 single point with band energies (18 atoms, 48 k-points, bands at 94 k-points): 13 s on 16 vCPUs (AMD EPYC).", "revPBE+D3 single point with band energies (18 atoms, 48 k-points, bands at 15 k-points): 11 s on 4 vCPUs (AMD EPYC).", "s-dftd3, D3 dispersion energies at several volumes (18 atoms): 1 s on 4 vCPUs (AMD EPYC).", "Together these used 7.5 vCPU-minutes."]}}